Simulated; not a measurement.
{"series": "RhCp(CO)2* + O* → Rh(cyclo[CCHCHCHCH])(CO)2* + OH* (Cp is cyclopentadienyl, C5H5), on the clean faces of conductors", "what_changes": "the face", "about": "These values are gathered from the members' own records, and the series may have further members that aren't given here. A pair of members is compared in the methods that have both. The methods disagree on it if two put it in opposite orders, each by more than any stated margin, and it's otherwise too close to tell if one is within that margin. Signs are counted likewise. A percentage is null where the mean size is within the margin. Agreement between methods doesn't show that they're right.", "quantities": [{"quantity": "the reaction's energy, in eV", "methods_and_checks": ["Plane-wave PAW DFT. rev-vdW-DF2 made the structures and vibrations, from starts that learned potentials proposed, and r²SCAN+rVV10, optB88-vdW and RPBE are single points on those structures. optB88-vdW is close kin to rev-vdW-DF2, so their agreement shows little, and RPBE has no dispersion, so it binds large fragments too weakly. A star marks what is adsorbed. Each fragment is alone in its cell on a clean face, where a film that grows is crowded and rough. Energies are electronic, with no zero-point energy unless they say so. Against 9 binding energies of H, O and small molecules on Ru, Rh and Ir, derived from measurements, the mean absolute error was 0.33 eV (29% of the mean size) in rev-vdW-DF2, 0.49 (43%) in r²SCAN+rVV10, 0.33 (29%) in optB88-vdW and 0.29 (25%) in RPBE. In rev-vdW-DF2, all of them were too strong. RPBE's error is mostly that of NH₃ and two alkanes, which it binds too weakly or not at all. In rev-vdW-DF2, 7 differences between them of over 0.2 eV (0.61 on average) were 25% off, and 100% had the right sign. So rev-vdW-DF2 missed our pass mark (0.2 eV and 25%, with differences under 50% off and 85% right in sign). Trends between faces are barely tested. No measured case had a halogen, a precursor or a large ligand, or was on Mo or a compound. In all 26 whole reactions that were checked against tabulated enthalpies (of metal halides, carbonyls and RuO₄), all four methods put the way from the gaseous precursor to the film too far uphill, by a mean 1.6 to 1.9 eV a molecule (47% to 57% of the mean size). Their spread doesn't show this error, and how it's shared among the steps is unknown."], "members": [{"member": "Rh(100)", "note": "RhCp(CO)2* has a ring that lies on the slab, and holds its Rh by only one carbon, so it's well on the way to splitting. Rh(cyclo[CCHCHCHCH])(CO)2* has a ring that lies on the slab, and holds its Rh by only one carbon, so it's well on the way to splitting.", "rev-vdW-DF2": -0.61, "r²SCAN+rVV10": -0.63, "optB88-vdW": -0.65, "RPBE": -0.81}, {"member": "Rh(111)", "note": "Rh(cyclo[CCHCHCHCH])(CO)2* has a ligand that touches its Rh only by another atom than the usual C, which is 2.71 Å away. Rh(cyclo[CCHCHCHCH])(CO)2* has a ring that lies on the slab, and holds its Rh by only one carbon, so it's well on the way to splitting.", "rev-vdW-DF2": -0.59, "r²SCAN+rVV10": -0.84, "optB88-vdW": -0.4, "RPBE": 0.18}, {"member": "Rh(211)", "note": "RhCp(CO)2* is 0.55 eV higher in rev-vdW-DF2 in the lowest pose found with no bond past the usual limit. Rh(cyclo[CCHCHCHCH])(CO)2* has a ring that lies on the slab, and holds its Rh by only one carbon, so it's well on the way to splitting.", "rev-vdW-DF2": 0.01, "r²SCAN+rVV10": -0.05, "optB88-vdW": 0.03, "RPBE": 0.17}], "agreement": {"margin": 0.05, "all methods but RPBE": {"on_each_member's_sign": {"agree": 2, "disagree": 0, "too_close_to_tell": 1}, "on_each_pair's_order": {"agree": 2, "disagree": 1}}, "all methods": {"on_each_member's_sign": {"agree": 1, "disagree": 1, "too_close_to_tell": 1}, "on_each_pair's_order": {"agree": 1, "disagree": 1, "too_close_to_tell": 1}}, "r²SCAN+rVV10 against rev-vdW-DF2": {"on_each_member's_sign": {"agree": 2, "disagree": 0, "too_close_to_tell": 1}, "on_each_pair's_order": {"agree": 2, "disagree": 0, "too_close_to_tell": 1}, "mean_difference": -0.11, "mean_absolute_difference_as_percent_of_the_mean_size": 27.3, "mean_absolute_difference_in_changes_between_members_as_percent_of_their_mean_size": 37.1}, "optB88-vdW against rev-vdW-DF2": {"on_each_member's_sign": {"agree": 2, "disagree": 0, "too_close_to_tell": 1}, "on_each_pair's_order": {"agree": 2, "disagree": 0, "too_close_to_tell": 1}, "mean_difference": 0.0567, "mean_absolute_difference_as_percent_of_the_mean_size": 20.7, "mean_absolute_difference_in_changes_between_members_as_percent_of_their_mean_size": 37.1}, "RPBE against rev-vdW-DF2": {"on_each_member's_sign": {"agree": 1, "disagree": 1, "too_close_to_tell": 1}, "on_each_pair's_order": {"agree": 1, "disagree": 0, "too_close_to_tell": 2}, "mean_difference": 0.243, "mean_absolute_difference_as_percent_of_the_mean_size": 93.4, "mean_absolute_difference_in_changes_between_members_as_percent_of_their_mean_size": 156.5}}}, {"quantity": "the barrier, as the rise from the reactants to the highest of them, the top and the products, in eV", "methods_and_checks": ["Plane-wave PAW DFT. rev-vdW-DF2 made the structures and vibrations, from starts that learned potentials proposed, and r²SCAN+rVV10, optB88-vdW and RPBE are single points on those structures. optB88-vdW is close kin to rev-vdW-DF2, so their agreement shows little, and RPBE has no dispersion, so it binds large fragments too weakly. A star marks what is adsorbed. Each fragment is alone in its cell on a clean face, where a film that grows is crowded and rough. Energies are electronic, with no zero-point energy unless they say so. Against 15 barriers of small molecules on Ru, Rh, Ir and NiAl, derived from measurements (three are those of functionals that match molecular beams, one of them RPBE), the mean absolute error was 0.41 eV (46% of the mean size) in rev-vdW-DF2, 0.50 (55%) in r²SCAN+rVV10, 0.35 (39%) in optB88-vdW and 0.16 (18%) in RPBE. On average rev-vdW-DF2 put the 7 from the gas 0.56 eV (77%) too low, the 5 splittings on the surface 0.29 eV (31%) too low and the 3 recombinations 0.28 eV (22%) too high. In rev-vdW-DF2, 29 differences between them of over 0.2 eV (0.87 on average) were 58% off, and 86% had the right sign. So rev-vdW-DF2 missed our pass mark (0.2 eV and 25%, with differences under 50% off and 85% right in sign). RPBE met it. Trends between faces are barely tested. No measured case had a halogen, a precursor or a large ligand, or was on Mo or a silicide. In all 26 whole reactions that were checked against tabulated enthalpies (of metal halides, carbonyls and RuO₄), all four methods put the way from the gaseous precursor to the film too far uphill, by a mean 1.6 to 1.9 eV a molecule (47% to 57% of the mean size). Their spread doesn't show this error, and how it's shared among the steps is unknown."], "members": [{"member": "Rh(100)", "note": "RhCp(CO)2* has a ring that lies on the slab, and holds its Rh by only one carbon, so it's well on the way to splitting. Rh(cyclo[CCHCHCHCH])(CO)2* has a ring that lies on the slab, and holds its Rh by only one carbon, so it's well on the way to splitting.", "rev-vdW-DF2": 1.26, "r²SCAN+rVV10": 1.41, "optB88-vdW": 1.2, "RPBE": 0.83}, {"member": "Rh(111)", "note": "Rh(cyclo[CCHCHCHCH])(CO)2* has a ligand that touches its Rh only by another atom than the usual C, which is 2.71 Å away. Rh(cyclo[CCHCHCHCH])(CO)2* has a ring that lies on the slab, and holds its Rh by only one carbon, so it's well on the way to splitting.", "rev-vdW-DF2": 1.08, "r²SCAN+rVV10": 1.13, "optB88-vdW": 1.12, "RPBE": 1.45}, {"member": "Rh(211)", "note": "RhCp(CO)2* is 0.55 eV higher in rev-vdW-DF2 in the lowest pose found with no bond past the usual limit. Rh(cyclo[CCHCHCHCH])(CO)2* has a ring that lies on the slab, and holds its Rh by only one carbon, so it's well on the way to splitting. ", "rev-vdW-DF2": 1.53, "r²SCAN+rVV10": 1.54, "optB88-vdW": 1.61, "RPBE": 2.03}], "agreement": {"margin": 0.05, "all methods but RPBE": {"on_each_member's_sign": {"agree": 3, "disagree": 0}, "on_each_pair's_order": {"agree": 3, "disagree": 0}}, "all methods": {"on_each_member's_sign": {"agree": 3, "disagree": 0}, "on_each_pair's_order": {"agree": 2, "disagree": 1}}, "r²SCAN+rVV10 against rev-vdW-DF2": {"on_each_member's_sign": {"agree": 3, "disagree": 0}, "on_each_pair's_order": {"agree": 3, "disagree": 0}, "mean_difference": 0.07, "mean_absolute_difference_as_percent_of_the_mean_size": 5.4, "mean_absolute_difference_in_changes_between_members_as_percent_of_their_mean_size": 31.1}, "optB88-vdW against rev-vdW-DF2": {"on_each_member's_sign": {"agree": 3, "disagree": 0}, "on_each_pair's_order": {"agree": 3, "disagree": 0}, "mean_difference": 0.02, "mean_absolute_difference_as_percent_of_the_mean_size": 4.7, "mean_absolute_difference_in_changes_between_members_as_percent_of_their_mean_size": 31.1}, "RPBE against rev-vdW-DF2": {"on_each_member's_sign": {"agree": 3, "disagree": 0}, "on_each_pair's_order": {"agree": 2, "disagree": 1}, "mean_difference": 0.147, "mean_absolute_difference_as_percent_of_the_mean_size": 33.6, "mean_absolute_difference_in_changes_between_members_as_percent_of_their_mean_size": 206.7}}}]}